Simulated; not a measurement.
{"formula": "SrCaMnS3", "space_group": "Pnma", "property": "effective masses", "method": {"name": "r²SCAN without spin–orbit coupling or phonons, as the bare bands' conductivity masses, averaged over each edge's carriers at 300 K", "program": "The DFT code and BoltzTraP2 26.3.1", "known_error": "We have no test on magnets or on bands as narrow as its holes', whose masses depend strongly on the functional, and whose real carriers often hop as small polarons."}, "notes": ["A carrier's mass is the harmonic mean over directions.", "The distance to the next band is the least at one k-point, among the states within 0.1 eV of the edge.", "The masses are averaged over magnetic domains.", "The moments are held in their order, which a real crystal may have lost at 300 K. Another order, even of nearly the same energy, can halve or double a heavy mass.", "The remaining notes are on the crystal's structure and ground state.", "r²SCAN can choose the wrong magnetic order, or give one to a crystal that really has none."], "caution": "The crystal's structure or ground state is in some doubt; see the notes after the results.", "structure": {"cell": {"a": 8.343, "b": 3.991, "c": 16.493}, "sites": [["Sr", "4c", 0.2309, 0.25, 0.0409], ["Ca", "4c", 0.0807, 0.25, 0.7801], ["Mn", "4c", 0.1196, 0.25, 0.3663], ["S", "4c", 0.0205, 0.25, 0.6002], ["S", "4c", 0.1799, 0.25, 0.2264], ["S", "4c", 0.3796, 0.25, 0.4211]], "relaxed_in": "r²SCAN", "starting_structure": "a calculated one from the Open Quantum Materials Database"}, "values": {"electron_mass_mₑ": 0.75, "electron_masses_by_direction_mₑ": {"along b": 0.51, "along a": 0.88, "along c": 1.1}, "electron_density_of_states_mass_mₑ": 0.74, "effective_density_of_conduction_states_at_300_K_per_cm3": 1.6e+19, "distance_to_the_next_conduction_band_of_its_spin_eV": 0.05, "hole_mass_mₑ": 5.3, "hole_masses_by_direction_mₑ": {"along c": 3.2, "along a": 5.6, "along b": 12}, "hole_density_of_states_mass_mₑ": 4.0, "effective_density_of_valence_states_at_300_K_per_cm3": 2e+20, "distance_to_the_next_valence_band_of_its_spin_eV": 0.0}, "ground_state": {"method": "r²SCAN", "program": "dft", "energy_above_hull_meV_per_atom": 63, "magnetic_order": "antiferromagnetic"}, "notes_on_the_results": {"notes": ["The magnetic cell is twice as large as the crystal's primitive cell. That folds the bands, so the next band can be the same one, brought from another wavevector.", "The remaining notes are on the crystal's structure and ground state.", "Without a U, the gap in r²SCAN of a compound with moments on an open d shell can be several times too narrow."]}, "run_times": {"this_property": ["r²SCAN single point with band energies, 9 runs (48 atoms, 48 k-points, spin-polarised): from 3.2 min (bands at 20 k-points) to 6.6 min (bands at 126 k-points) on 16 vCPUs, summing to 47 min.", "BoltzTraP2, band interpolation and Boltzmann transport (48 atoms, 24 bands, 478 irreducible k-points): 13 s on 4 vCPUs (AMD EPYC).", "Together these used 12 vCPU-hours."]}}